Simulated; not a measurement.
{"formula": "K4CaCl6", "space_group": "R-3c", "property": "band gap", "method": {"name": "HSE06, without phonons or spin–orbit coupling, but for the values that name the coupling", "program": "dft"}, "notes": ["HSE06's band edges were sought on its k-mesh, at points where the ground state's bands lie at or near their edges, and where its own levels pointed to a narrower gap. So a place that symmetry doesn't fix is usually taken from those bands, and is only rough.", "Coordinates of k are in the reciprocal axes of the conventional cell."], "values": {"band_gap_eV": 6.59, "gap_type": "indirect, but nearly direct", "valence_top_at": "near k = (0.05, 0.49, 0.34)", "conduction_bottom_at": "Γ", "least_direct_gap_eV": 6.62, "least_direct_gap_at": "Γ", "band_gap_with_spin_orbit_eV": 6.58}, "structure": {"cell": {"a": 12.108, "c": 14.942}, "sites": [["K", "6a", 0, 0, 0.25], ["K", "18e", 0.375, 0, 0.25], ["Ca", "6b", 0, 0, 0], ["Cl", "36f", 0.0312, 0.1951, 0.3947]], "relaxed_in": "r²SCAN+rVV10", "starting_structure": "a calculated one from the Alexandria database"}, "ground_state": {"method": "r²SCAN+rVV10", "program": "dft", "energy_above_hull_meV_per_atom": 7, "band_gap_eV": 5.83, "magnetic_order": "none"}, "notes_on_the_results": {"notes": ["The gap with spin–orbit coupling is HSE06's, less the 0.01 eV that the coupling takes from the gap in r²SCAN on this structure."], "on_the_method": {"known_error": "In our tests on 19 halides to which it gave over 6 eV, HSE06 was 2 eV narrower than the measured gap on average."}}, "run_times": {"this_property": ["HSE06 single point with band energies (22 atoms, 3×3×3 k-mesh, bands at 4 k-points): 47 s on 16 vCPUs (AMD EPYC).", "r²SCAN single point, 2 runs (22 atoms): 19 s (3×3×3 k-mesh) and 35 s (54 k-points) on 4 vCPUs (Intel Xeon).", "r²SCAN single point with band energies, 3 runs (22 atoms, 3×3×3 k-mesh): from 6 s (bands at 28 k-points) to 9 s (bands at 22 k-points) on 16 vCPUs, summing to 21 s.", "r²SCAN+SOC single point with band energies (22 atoms, 3×3×3 k-mesh, with a search for the band edges over many further k-points): 29 s on 16 vCPUs (Intel Xeon).", "Together these used 29 vCPU-minutes.", "Of these, the runs added for a study of the band edges with spin–orbit coupling (methods run: r²SCAN, r²SCAN+SOC) used 17 vCPU-minutes.", "A calculation may also rest on runs that weren't added for it."]}}